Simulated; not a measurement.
{"formula": "Mg30CoVO32", "space_group": "P4/mmm", "property": "Bader charges", "method": {"name": "r²SCAN+U (U = 2.3 eV on Co and 1 eV on V), with Bader's analysis of the density", "program": "our DFT code", "known_error": "In our tests on over 100 crystals, our DFT code's and VASP's mean charges of an element differed by 0.01 e in the median, and by about 0.3 e at most, in perchlorates, where our DFT code's match a calculation with all the electrons."}, "notes": ["Sites are numbered by element in the order of the structure's list, and are given only where an element's atoms differ by 0.05 e or more.", "A Bader charge is not an oxidation state: in a salt it's usually smaller, and in an alloy it also counts how the atoms share the space.", "Our own script averages the atoms' charges, and gives any maximum of the density on a bond between two like atoms of a non-metal or metalloid to those atoms.", "The remaining notes are on the crystal's structure and ground state.", "In our tests on oxides, the gap in r²SCAN with a U missed measured ones by 0.5 eV on average, and was about as often too wide as too narrow.", "r²SCAN+U can choose the wrong magnetic order, or give one to a crystal that really has none."], "caution": "The crystal's structure or ground state is in some doubt; see the notes after the results.", "values": {"mean_charges_e": {"Mg": 1.74, "Co": 1.32, "V": 1.44, "O": -1.72}, "charges_of_unlike_sites_e": {"O1": -1.68, "O2": -1.7, "O3": -1.74, "O4": -1.74, "O5": -1.68, "O6": -1.74, "O7": -1.7, "O8": -1.74}, "mean_basin_volumes_Å3": {"Mg": 4.5, "Co": 8.9, "V": 9.4, "O": 13.9}}, "structure": {"cell": {"a": 8.423, "c": 8.423}, "sites": [["Mg", "1a", 0, 0, 0], ["Mg", "1c", 0.5, 0.5, 0], ["Mg", "2e", 0, 0.5, 0.5], ["Mg", "2f", 0, 0.5, 0], ["Mg", "4j", 0.2499, 0.2499, 0], ["Mg", "4k", 0.2495, 0.2495, 0.5], ["Mg", "8s", 0.2499, 0, 0.2501], ["Mg", "8t", 0.2495, 0.5, 0.2496], ["Co", "1b", 0, 0, 0.5], ["V", "1d", 0.5, 0.5, 0.5], ["O", "2g", 0, 0, 0.2469], ["O", "2h", 0.5, 0.5, 0.2455], ["O", "4i", 0, 0.5, 0.2494], ["O", "4l", 0.25, 0, 0], ["O", "4m", 0.2524, 0, 0.5], ["O", "4n", 0.2496, 0.5, 0], ["O", "4o", 0.2456, 0.5, 0.5], ["O", "8r", 0.25, 0.25, 0.2504]], "relaxed_in": "r²SCAN+U (U = 2.3 eV on Co and 1 eV on V)", "starting_structure": "a calculated one from the Materials Project"}, "ground_state": {"method": "r²SCAN+U", "program": "our DFT code", "energy_above_hull_meV_per_atom": 18, "magnetic_order": "ferrimagnetic"}, "notes_on_the_results": {"notes": ["The remaining notes are on the crystal's structure and ground state.", "The lowest calculated mixture of competing phases rests on the fitted energy of Co, with which that metal's compounds are usually off by 0.1 eV for each of its atoms, and seldom by over 0.3. Alloys and other metal-rich compounds of Co are left out in r²SCAN+U, and one of them might lower the mixture."]}, "run_times": {"this_property": ["Our DFT code, r²SCAN+U single point with Bader charges (64 atoms, 96 k-points, spin-polarised): 85 s on 16 vCPUs (AMD EPYC)."]}}